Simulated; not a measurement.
{"formula": "CeAl2", "space_group": "Fd-3m", "property": "the elastic constants, and the bulk, shear and Young's moduli", "method": {"name": "small strains, starting from the crystal as relaxed in r²SCAN+D3", "program": "our DFT code", "run_in": "r²SCAN+D3", "as_run": ["Our DFT code strained the relaxed crystal, in r²SCAN+D3."], "in_general": "The cell is strained slightly along each independent direction, its atoms are relaxed, and the elastic constants are read from the stresses, in the ground state's own method and magnetic order. The moduli are Hill's means for a dense polycrystal at 0 K. They say how a perfect crystal gives at first, and nothing of when it yields or breaks. Our DFT code, VASP or ABINIT gives the forces and stresses, and our own scripts fit the constants to them. Outside our DFT code they also relax the atoms, and they correct VASP's stress for its cutoff."}, "notes": ["Our DFT code strained the relaxed crystal, in r²SCAN+D3."], "caution": "Some of these results are doubtful; see the notes after them.", "structure": {"origin_choice": 2, "cell": {"a": 7.932}, "sites": [["Ce", "8a", 0.125, 0.125, 0.125], ["Al", "16d", 0.5, 0.5, 0.5]], "relaxed_in": "r²SCAN+D3", "starting_structure": "a measured one from the Crystallography Open Database"}, "values": {"bulk_modulus_in_GPa": null, "shear_modulus_in_GPa": null, "Young's_modulus_in_GPa": null}, "notes_on_the_results": {"notes": ["Stiffness: no reliable result. The energy jumps in a strained cell, as it does where the electrons end in another state, so the stresses give no reliable elastic constants.", "A linear fit to the stresses all the same gives, in GPa, C₁₁ = 128, C₁₂ = 36.6, C₄₄ = 44.6 (atoms relaxed under strains of about 2%, averaged over magnetic domains). Hill's mean of those gives a bulk modulus of 67.1 GPa and a shear modulus of 45.1 GPa. These numbers may be far off, and don't count as results."]}, "run_times": {"this_calculation": ["Our DFT code, r²SCAN+D3 relaxation in a fixed cell for the elastic constants, with its SCF unconverged, 3 runs (24 atoms, 648 k-points, spin-polarised): 14 to 26 min each on 16 vCPUs (AMD EPYC), summing to 66 min.", "Our DFT code, r²SCAN+D3 relaxation in a fixed cell for the elastic constants, 7 runs (24 atoms, 648 k-points, spin-polarised): from 8.3 min (2 steps) to 42 min (5 steps) on 16 vCPUs, summing to 2.3 h.", "Together these used 55 vCPU-hours."]}}